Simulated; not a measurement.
{"formula": "CaRh3Ge2", "space_group": "P6/mmm", "property": "optical response and colour of a metal", "method": {"name": "r²SCAN", "program": "dft", "known_error": "In our tests on 21 metals, its reflectance near 633 nm missed the measured one by 4 percentage points in the median, but by 19 to 28 in copper, TiN and AuAl₂, and in an earlier test by 38 in VN."}, "notes": ["The spectrum is that of independent particles, without local fields or spin–orbit coupling. The free electrons' damping isn't calculated, but taken as 0.1 eV. The transitions between bands are smeared by 0.1 eV, and their lifetimes, which would smooth peaks and dips, are left out.", "A reflectance is a flat surface's at normal incidence, and the colour is that of its mirror reflection in daylight. They and ε are means over polarisations. The film is free-standing and has that mean ε, and the sunlight is AM1.5G. The sphere is far smaller than the wavelength, and a value for a range is a mean over photon energy.", "The lowest plasmon is taken as the first energy at which ε₁ rises through zero with an ε₂ under 2, or under 5 if that zero is sharp. The strongest peak of energy loss can lie far higher. Over 8 eV ε₁ often grazes zero, so the plasmon can be many eV wide, and another zero could have counted. Its energy hasn't been tested against measurement."], "structure": {"cell": {"a": 5.635, "c": 3.715}, "sites": [["Ca", "1a", 0, 0, 0], ["Rh", "3g", 0.5, 0, 0.5], ["Ge", "2c", "1/3", "2/3", 0]], "relaxed_in": "r²SCAN", "starting_structure": "a calculated one from the Open Quantum Materials Database"}, "values": {"unscreened_plasma_energy_of_free_electrons_eV": 5.58, "least_unscreened_plasma_energy_over_polarisations_eV": 3.17, "polarisation_of_plasmon_and_onset": "along c", "lowest_plasmon_eV": 12.91, "interband_onset_eV": null, "reflectance_percent": {"450 nm": 47, "550 nm": 65, "633 nm": 66, "650 nm": 65}, "permittivity_at_633_nm": {"ε1": -6.0, "ε2": 20}, "interband_ε2": {"0.5 eV": 19, "0.75 eV": 14, "1 eV": 14, "1.25 eV": 25, "1.5 eV": 22, "2 eV": 19, "3 eV": 8.3, "5 eV": 6.5}, "plasmonic_quality_−ε1/ε2_at_633_nm": 0.3, "colour_CIELAB": {"L*": 84, "a*": -2, "b*": 15, "C*": 15}, "sunlight_absorbed_by_an_opaque_piece_percent": 39, "daylight_through_a_10_nm_film_percent": 31, "width_of_hyperbolic_range_eV": 0.0, "absorption_of_a_small_sphere_in_water_um2_per_um3": {"400 to 700 nm": 23, "700 to 1350 nm": 3.6}, "mean_interband_ε2_from_800_to_2500_nm": 18}, "ground_state": {"method": "r²SCAN", "program": "dft", "energy_above_hull_meV_per_atom": 11, "magnetic_order": "none"}, "notes_on_the_results": {"notes": ["The DFT code found the electrons' ground state again for the spectrum, with its own PAW datasets, at the structure that an earlier build had relaxed. The spectrum's ε₁ includes, at each photon energy, the part from the empty bands above those that are summed, and from the atoms' cores where their datasets allow that.", "The free electrons' plasma energy is 5.58 eV (3.2 across c and 8.6 along c). The plasmon is given for light polarised along c, where the crystal conducts best. That polarisation's ε₁ first rises through zero at 4.37 eV, but with an ε₂ of 4.4 that is too damped to count as a plasmon. With such a loss a zero counts only if its width is under a fifth of its energy, and this one's width is 0.89 eV. The lowest zero that is sharp, or has little loss, is the plasmon at 12.91 eV.", "Up to 8 eV, the mean ε₂ of the transitions between bands has local peaks of 24 at 1.3 eV and 7.1 at 5.3 eV. For light polarised along c, the ε₂ of the transitions between bands is already over 1 at 0.3 eV, the lowest energy that is looked at, so no onset is given. A clear window, in which it stays under 1 just above the plasmon, is looked for only where the plasmon lies under 5 eV.", "At 633 nm, by axis, ε is 0.51 + 26i across c and −19 + 8.1i along c. Depending on the polarisation, it reflects 57% across c and 85% along c, a contrast of 27 points by the unrounded values.", "Between 0.5 and 5 eV, a small sphere of it in water absorbs with its most prominent peak at 4.28 eV, where its cross-section for each volume is 54 μm² per μm³ and ε is −0.85 + 4.7i for the polarisation that absorbs most. The sphere's plasmon needs ε₁ near −3.5 and a small ε₂.", "From 5.17 eV to 6.98 eV, ε₁ is negative for one polarisation and positive for another, and that is the widest of several such stretches. But to count as hyperbolic it has to be larger in size than ε₂ in both, and no such range is 0.05 eV wide. Within that stretch it comes nearest at 5.99 eV, where ε is 1.2 + 5.4i across c and −1.4 + 6.3i along c.", "The remaining notes are on the crystal's structure and ground state.", "The crystal lies 11 meV per atom above another structure of this formula, one from our own calculations in space group Imma."]}, "run_times": {"this_property": ["r²SCAN single point with independent-particle optics (6 atoms, 768 k-points, 52 empty bands, k·p interpolation between the k-points): 18 s on 16 vCPUs (Intel Xeon)."]}}